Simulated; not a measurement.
{"formula": "Tl2ZrBr5F", "space_group": "I4mm", "property": "effective masses", "method": {"name": "r²SCAN+rVV10 without spin–orbit coupling or phonons, as the bare bands' conductivity masses, averaged over each edge's carriers at 300 K", "program": "The DFT code and BoltzTraP2 26.3.1", "known_error": "In our tests against HSE06 with spin–orbit coupling, r²SCAN's mean masses were 8% off for the electrons of 12 semiconductors and 13% off for the holes of nine, which were mostly too light."}, "notes": ["A carrier's mass is the harmonic mean over directions.", "The distance to the next band is the least at one k-point, among the states within 0.1 eV of the edge.", "Spin–orbit coupling on its heavy atoms can change the masses markedly.", "Coordinates of k are in the reciprocal axes of the conventional cell.", "The remaining notes are on the crystal's structure and ground state.", "The gap of a halide in r²SCAN+rVV10 is typically 25 to 35% too narrow, by our tests."], "caution": "Some of these results are doubtful; see the notes after them.", "values": {"electron_mass_mₑ": 1.5, "electron_masses_by_direction_mₑ": {"in the ab plane": 1.1, "along c": 5.5}, "electron_density_of_states_mass_mₑ": 1.8, "effective_density_of_conduction_states_at_300_K_per_cm3": 6e+19, "conduction_bottom_at": "Γ", "distance_to_the_next_conduction_band_eV": 0.61, "hole_mass_mₑ": 1.0, "hole_masses_by_direction_mₑ": {"in the ab plane": 1.2, "along c": 0.81}, "hole_density_of_states_mass_mₑ": 3.0, "effective_density_of_valence_states_at_300_K_per_cm3": 1.3e+20, "valence_top_at": "zone-boundary point k = (0.5, 0.5, 0)", "distance_to_the_next_valence_band_eV": 0.0}, "structure": {"cell": {"a": 7.48, "c": 9.688}, "sites": [["Tl", "4b", 0, 0.5, 0], ["Zr", "2a", 0, 0, 0.2559], ["Br", "2a", 0, 0, 0.9859], ["Br", "8c", 0.2494, 0.2494, 0.2464], ["F", "2a", 0, 0, 0.456]], "relaxed_in": "r²SCAN+rVV10", "starting_structure": "a calculated one from the Alexandria database"}, "ground_state": {"method": "r²SCAN+rVV10", "program": "dft", "energy_above_hull_meV_per_atom": 63, "magnetic_order": "none"}, "notes_on_the_results": {"notes": ["With spin–orbit coupling the valence top is at Γ, so the holes' masses may differ from these.", "The remaining notes are on the crystal's structure and ground state.", "The crystal's relaxation moved far from the starting structure.", "The crystal's strongest bonds, judged by their lengths, formed layers before its relaxation, and now form a three-dimensional network."]}, "run_times": {"this_property": ["r²SCAN+rVV10 single point with band energies, 2 runs (9 atoms, 45 k-points): 19 s (bands at 27 k-points) and 20 s (bands at 38 k-points) on 4 vCPUs (Intel Xeon).", "r²SCAN+rVV10 single point with band energies, 4 runs (9 atoms, 45 k-points): from 27 s (bands at 248 k-points) to 44 s (bands at 320 k-points) on 16 vCPUs (Intel Xeon), summing to 2.2 min.", "BoltzTraP2, band interpolation and Boltzmann transport (9 atoms, 4 bands, 433 irreducible k-points): 11 s on 4 vCPUs (AMD EPYC).", "Together these used 38 vCPU-minutes."]}}